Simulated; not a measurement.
{"material": "ZrO2 with Nb on 6.25% of the cation sites and N on 3.12% of the anion sites, stress-free", "wanted": "its permittivity, stiffness and piezoelectric constants", "series": ["Fluorite oxides with 2 Nb on cation sites and 2 N on anion sites, in a cell of 32 formula units, stress-free: the host changes", "ZrO2 with n Nb on cation sites and n N on anion sites, in a cell of 32 formula units, stress-free: the number n changes", "ZrO2 with 2 X on cation sites and 2 N on anion sites, in a cell of 32 formula units, stress-free: the element X changes"], "method": "Plane-wave PAW DFT in our DFT code, at 0 K, in a neutral periodic cell of 32 formula units, Zr30Nb2O62N2, with a smooth cutoff centred at 570 eV (510 in HSE06). Structures were searched with the learned potential PET-MAD, and relaxed on the forces of r²SCAN+rVV10. The cations are in one fixed quasi-random arrangement. Vacancies and guest anions are on the lowest sites that a search of each stress-free phase found. The search for the tetragonal phase leans against forms in which Hf and Zr lose their eighth bond, so such a form can lie lower. The cell's edges are relaxed and its angles held, but for the monoclinic one. Values in r²SCAN, PBEsol, LDA and HSE06 are each relaxed again in that functional, on its own lattice. Gaps are between the last filled and the first empty level on four k-points that include Γ, after a search for lower electronic states. Optical permittivities and Born charges are by perturbation theory, on k-points that our DFT code refines. The ions' harmonic response, the stiffness and the Berry phases are by finite differences on the k-point (¼, ¼, ¼), and in HSE06 on those four points.", "definitions": "Permittivities are relative and at fixed strain, stiffnesses are at fixed field, and piezoelectric constants are the proper ones. All are those of one domain, with no part from moving walls, hopping defects or a change of phase. Axes 1, 2 and 3 are x, y and z, which lie along or near each cell's a, b and c. In the polar phase a is the long axis, and c points along the polarisation as counted from the fluorite structure. The tetragonal phase has a cell like the fluorite's, and its fourfold axis is that of its largest shift, which is usually a. d33f is along c, with the plane across it clamped. A mean is a third of the trace. The effective polar frequency is that at which one vibration with all the Born charges' strength would give the ions' part of the permittivity. The shifts are means along axis 3, for a field or a strain along it, and linearity is tested only there. Coordinations are Hoppe's effective ones.", "known_errors": ["Mean errors of r²SCAN+rVV10 against measurements at room temperature, with marks that were set beforehand: monoclinic and polar fluorites' static permittivity, 17% on 4 values (mark 25%); bulk yttria-stabilised zirconia's static permittivity, 21% on 4 values (mark 20%) and 44% on 1 change with doping, which misses; doped tetragonal and cubic films' static permittivity, 41% on 6 values (mark 25%), which misses; yttria-stabilised zirconia's optical permittivity, 9% on 1 value (mark 10%).", "For HfO2 and its alloys alone, the sizes were off by these amounts: static permittivity −31 to +145% (8 values).", "For ZrO2 and its alloys alone, the sizes were off by these amounts: static permittivity −11 to +27% (6 values); optical permittivity +9% (1 value).", "Laboratories differ by up to about half on these permittivities. Stiffnesses, piezoelectric constants, strained films and uncompensated vacancies weren't checked against measurements.", "Against denser k-meshes, in one or two doped cells, the semilocal permittivities, stiffnesses and e33 moved by 0.2% at most, and the shears' e by under 2%, but the one k-point splits tetragonal HfO2's two equal principal values by up to 6%.", "In 16 polar cells VASP, along our DFT code's patterns of shifts, differed on average by 2.9% in the ions' part of ε33, 3.7% in e33 and 0.6% in C33.", "In 3 doped hafnias, the standard deviation between two or three quasi-random arrangements was 0 to 2% in the monoclinic phase's mean static permittivity, 1 to 5% in the polar one's, 18 to 39% in the tetragonal one's and 7 to 43% in e33.", "In 5 doped zirconias, the standard deviation between two or three quasi-random arrangements was 0 to 1% in the monoclinic phase's mean static permittivity, 1 to 10% in the polar one's, 2 to 7% in the tetragonal one's and 3 to 32% in e33."], "phases": {"polar orthorhombic (Pca2₁)": {"mean_static_permittivity": {"r²SCAN+rVV10": 26.4, "r²SCAN": 27.3, "PBEsol": 27.6, "LDA": 25.7, "HSE06": 26.3}, "static_permittivity_11_22_33": {"r²SCAN+rVV10": [21.7, 28.2, 29.3], "r²SCAN": [22.0, 29.5, 30.5], "PBEsol": [23.0, 30.2, 29.7], "LDA": [21.8, 28.0, 27.4], "HSE06": [21.1, 28.3, 29.4]}, "mean_optical_permittivity": {"r²SCAN+rVV10": 5.26, "r²SCAN": 5.24, "PBEsol": 5.75, "LDA": 5.74, "HSE06": 4.86}, "e33_C_per_m2": {"r²SCAN+rVV10": -1.69, "r²SCAN": -1.57, "PBEsol": -1.56, "LDA": -1.73, "HSE06": -1.52}, "e31_C_per_m2": {"r²SCAN+rVV10": -2.09, "r²SCAN": -2.45, "PBEsol": -1.9, "LDA": -1.44, "HSE06": -2.55}, "e32_C_per_m2": {"r²SCAN+rVV10": -2.16, "r²SCAN": -2.21, "PBEsol": -2.0, "LDA": -1.86, "HSE06": -2.13}, "e15_C_per_m2": {"r²SCAN+rVV10": -0.35, "r²SCAN": -0.41, "PBEsol": -0.35, "LDA": -0.26, "HSE06": -0.43}, "e24_C_per_m2": {"r²SCAN+rVV10": 0.82, "r²SCAN": 0.83, "PBEsol": 0.86, "LDA": 0.85, "HSE06": 0.74}, "d33_pm_per_V": {"r²SCAN+rVV10": -2.2, "r²SCAN": -1.6, "PBEsol": -2.1, "LDA": -3.0, "HSE06": -1.4}, "d31_pm_per_V": {"r²SCAN+rVV10": -3.8, "r²SCAN": -5.6, "PBEsol": -3.3, "LDA": -1.4, "HSE06": -6.2}, "d32_pm_per_V": {"r²SCAN+rVV10": -3.5, "r²SCAN": -3.4, "PBEsol": -3.4, "LDA": -3.1, "HSE06": -3.0}, "d15_pm_per_V": {"r²SCAN+rVV10": -4.0, "r²SCAN": -5.1, "PBEsol": -4.2, "LDA": -2.8, "HSE06": -5.4}, "d24_pm_per_V": {"r²SCAN+rVV10": 9.5, "r²SCAN": 9.8, "PBEsol": 10.7, "LDA": 9.9, "HSE06": 8.3}, "d33f_pm_per_V": {"r²SCAN+rVV10": -4.44, "r²SCAN": -4.07, "PBEsol": -4.22, "LDA": -4.55, "HSE06": -3.8}, "C11_C22_C33_GPa": {"r²SCAN+rVV10": [364, 386, 381], "r²SCAN": [336, 384, 385], "PBEsol": [357, 374, 369], "LDA": [399, 394, 381], "HSE06": [332, 400, 400]}, "C23_C13_C12_GPa": {"r²SCAN+rVV10": [126, 105, 137], "r²SCAN": [125, 96, 123], "PBEsol": [126, 109, 139], "LDA": [135, 127, 161], "HSE06": [129, 93, 121]}, "C44_C55_C66_GPa": {"r²SCAN+rVV10": [87, 87, 123], "r²SCAN": [85, 80, 116], "PBEsol": [81, 83, 118], "LDA": [86, 92, 128], "HSE06": [89, 79, 117]}, "Hill_bulk_and_shear_moduli_GPa": {"r²SCAN+rVV10": [207, 108], "r²SCAN": [199, 105], "PBEsol": [205, 103], "LDA": [224, 110], "HSE06": [201, 107]}, "gap_eV": {"r²SCAN+rVV10": 3.52, "r²SCAN": 3.55, "PBEsol": 3.11, "LDA": 3.11, "HSE06": 4.61}, "lattice_constants_A": {"r²SCAN+rVV10": [5.27, 5.05, 5.08], "r²SCAN": [5.287, 5.061, 5.094], "PBEsol": [5.254, 5.039, 5.067], "LDA": [5.21, 5.005, 5.028], "HSE06": [5.269, 5.046, 5.079]}, "what_explains_them_in_r²SCAN+rVV10": {"volume_per_cation_site_A3": 33.8, "density_g_per_cm3": 6.053, "by_element": {"Nb": {"coordination": 6.2, "bond_A": 2.052, "bader_charge_e": 2.78, "mean_born_charge_e": 6.13, "shift_against_O_pm_per_MV_per_cm": 1.18, "shift_against_O_pm_per_percent_of_strain": -1.34}, "Zr": {"coordination": 6.7, "bond_A": 2.147, "bader_charge_e": 2.68, "mean_born_charge_e": 5.4, "shift_against_O_pm_per_MV_per_cm": 0.95, "shift_against_O_pm_per_percent_of_strain": -1.21}, "O": {"coordination": 3.4, "bond_A": 2.14, "bader_charge_e": -1.34, "mean_born_charge_e": -2.71}, "N": {"coordination": 3.3, "bond_A": 2.089, "bader_charge_e": -1.57, "mean_born_charge_e": -3.28, "shift_against_O_pm_per_MV_per_cm": 0.45, "shift_against_O_pm_per_percent_of_strain": -0.6}}, "largest_shear_stress_that_the_held_shape_leaves_GPa": 0.4, "anions'_mean_polar_shift_A": 0.282, "vacancies'_and_guest_anions'_sites": [{"what": "N", "bonded_sites": ["Nb", "Zr", "Zr", "Zr"], "nearest_dopant_A": 2.2}, {"what": "N", "bonded_sites": ["Nb", "Zr", "Zr", "Zr"], "nearest_dopant_A": 2.2}], "effective_polar_frequency_per_cm": 305, "ions'_part_of_the_permittivity_33": {"linear": 24.1, "between fields of ±1 MV/cm": 24.1}, "with_the_ions_clamped": {"e33_C_per_m2": 0.66, "C33_GPa": 429}, "ions'_part_of_e33_C_per_m2": {"linear": -2.35, "between strains of ±0.5%": -2.35}}}, "tetragonal (P4₂/nmc)": {"mean_static_permittivity": {"r²SCAN+rVV10": 49.5, "r²SCAN": 53.7, "PBEsol": 53.3, "LDA": 41.3, "HSE06": 49.2}, "static_permittivity's_principal_values": {"r²SCAN+rVV10": [18.8, 60.5, 69.1], "r²SCAN": [18.7, 66.8, 75.5], "PBEsol": [20.3, 65.1, 74.5], "LDA": [21.0, 49.9, 52.8], "HSE06": [19.1, 60.3, 68.1]}, "mean_optical_permittivity": {"r²SCAN+rVV10": 5.27, "r²SCAN": 5.23, "PBEsol": 5.78, "LDA": 5.8, "HSE06": 4.87}, "Hill_bulk_and_shear_moduli_GPa": {"r²SCAN+rVV10": [180, 66]}, "gap_eV": {"r²SCAN+rVV10": 3.75, "r²SCAN": 3.79, "PBEsol": 3.33, "LDA": 3.31, "HSE06": 4.88}, "lattice_constants_A": {"r²SCAN+rVV10": [5.209, 5.079, 5.081], "r²SCAN": [5.237, 5.091, 5.092], "PBEsol": [5.182, 5.066, 5.068], "LDA": [5.111, 5.027, 5.031], "HSE06": [5.215, 5.074, 5.075]}, "share_of_Hf_and_Zr_with_eight_bonds_of_those_that_vacancies_allow": {"r²SCAN+rVV10": 1.0, "r²SCAN": 0.93, "PBEsol": 1.0, "LDA": 1.0, "HSE06": 0.93}, "what_explains_them_in_r²SCAN+rVV10": {"volume_per_cation_site_A3": 33.6, "density_g_per_cm3": 6.088, "by_element": {"Nb": {"coordination": 4.4, "bond_A": 1.949, "bader_charge_e": 2.73, "mean_born_charge_e": 5.9, "shift_against_O_pm_per_MV_per_cm": 2.93}, "Zr": {"coordination": 6.6, "bond_A": 2.154, "bader_charge_e": 2.69, "mean_born_charge_e": 5.48, "shift_against_O_pm_per_MV_per_cm": 2.39}, "O": {"coordination": 3.2, "bond_A": 2.144, "bader_charge_e": -1.34, "mean_born_charge_e": -2.74}, "N": {"coordination": 2.5, "bond_A": 2.021, "bader_charge_e": -1.55, "mean_born_charge_e": -3.17, "shift_against_O_pm_per_MV_per_cm": 0.53}}, "anions'_mean_tetragonal_shift_along_a_b_c_A": [0.28, 0.0, 0.04], "vacancies'_and_guest_anions'_sites": [{"what": "N", "bonded_sites": ["Nb", "Zr", "Zr", "Zr"], "nearest_dopant_A": 2.1}, {"what": "N", "bonded_sites": ["Nb", "Zr", "Zr", "Zr"], "nearest_dopant_A": 2.1}], "effective_polar_frequency_per_cm": 212, "ions'_part_of_the_permittivity_33": {"linear": 60.1, "between fields of ±1 MV/cm": 60.1}}}, "monoclinic (P2₁/c)": {"mean_static_permittivity": {"r²SCAN+rVV10": 20.8, "r²SCAN": 21.1, "PBEsol": 21.6, "LDA": 20.4, "HSE06": 20.3}, "static_permittivity's_principal_values": {"r²SCAN+rVV10": [16.4, 22.4, 23.5], "r²SCAN": [16.8, 22.7, 23.8], "PBEsol": [17.2, 23.1, 24.5], "LDA": [16.3, 21.7, 23.1], "HSE06": [16.4, 21.6, 22.7]}, "mean_optical_permittivity": {"r²SCAN+rVV10": 5.1, "r²SCAN": 5.06, "PBEsol": 5.54, "LDA": 5.53, "HSE06": 4.69}, "Hill_bulk_and_shear_moduli_GPa": {"r²SCAN+rVV10": [180, 93]}, "gap_eV": {"r²SCAN+rVV10": 3.46, "r²SCAN": 3.49, "PBEsol": 3.06, "LDA": 3.06, "HSE06": 4.52}, "lattice_constants_A": {"r²SCAN+rVV10": [5.299, 5.121, 5.215], "r²SCAN": [5.334, 5.144, 5.21], "PBEsol": [5.297, 5.119, 5.197], "LDA": [5.245, 5.078, 5.167], "HSE06": [5.322, 5.138, 5.184]}, "what_explains_them_in_r²SCAN+rVV10": {"angles_deg": [90.0, 90.0, 99.2], "volume_per_cation_site_A3": 34.92, "density_g_per_cm3": 5.858, "by_element": {"Nb": {"coordination": 6.2, "bond_A": 2.056, "bader_charge_e": 2.77, "mean_born_charge_e": 6.02, "shift_against_O_pm_per_MV_per_cm": 0.72}, "Zr": {"coordination": 6.7, "bond_A": 2.142, "bader_charge_e": 2.68, "mean_born_charge_e": 5.34, "shift_against_O_pm_per_MV_per_cm": 0.59}, "O": {"coordination": 3.4, "bond_A": 2.138, "bader_charge_e": -1.33, "mean_born_charge_e": -2.67}, "N": {"coordination": 3.4, "bond_A": 2.113, "bader_charge_e": -1.59, "mean_born_charge_e": -3.25, "shift_against_O_pm_per_MV_per_cm": 0.04}}, "vacancies'_and_guest_anions'_sites": [{"what": "N", "bonded_sites": ["Nb", "Zr", "Zr", "Zr"], "nearest_dopant_A": 2.2}, {"what": "N", "bonded_sites": ["Nb", "Zr", "Zr", "Zr"], "nearest_dopant_A": 2.2}], "effective_polar_frequency_per_cm": 349, "ions'_part_of_the_permittivity_33": {"linear": 17.1, "between fields of ±1 MV/cm": 17.1}}}}, "changes": {"from": "ZrO2, stress-free", "the polar phase's mean static permittivity": {"r²SCAN+rVV10": 1.4, "r²SCAN": 1.5, "PBEsol": 1.2, "LDA": 1.2, "HSE06": 1.5, "methods_agree_on_the_sign": "yes"}, "the polar phase's e33, in C/m²": {"r²SCAN+rVV10": -0.03, "r²SCAN": -0.09, "PBEsol": 0.0, "LDA": 0.05, "HSE06": -0.11, "methods_agree_on_the_sign": "no"}, "the polar phase's d33 with its plane clamped, in pm/V": {"r²SCAN+rVV10": -0.01, "r²SCAN": -0.17, "PBEsol": 0.07, "LDA": 0.21, "HSE06": -0.24, "methods_agree_on_the_sign": "no"}, "the tetragonal phase's mean static permittivity": {"r²SCAN+rVV10": 0.8, "r²SCAN": -3.1, "PBEsol": 1.8, "LDA": 1.1, "HSE06": -3.1, "methods_agree_on_the_sign": "no"}, "the monoclinic phase's mean static permittivity": {"r²SCAN+rVV10": 1.0, "r²SCAN": 1.0, "PBEsol": 1.0, "LDA": 0.9, "HSE06": 1.1, "methods_agree_on_the_sign": "yes"}}, "r²SCAN+rVV10_structure_of_the_polar_phase": {"cell_A": [[10.54, 0.0, 0.0], [0.0, 10.099, 0.0], [0.0, 0.0, 10.16]], "fractional_positions": {"Nb": "0.9909 0.9848 0.9966; 0.7589 0.4854 0.7458", "Zr": "0.9846 0.9920 0.5004; 0.0142 0.7600 0.7514; 0.0166 0.7583 0.2527; 0.9836 0.4939 0.9973; 0.9860 0.4936 0.5013; 0.0150 0.2574 0.7490; 0.0147 0.2588 0.2505; 0.7645 0.9929 0.7507; 0.7662 0.9943 0.2479; 0.7354 0.7569 0.9995; 0.7348 0.7593 0.4999; 0.7655 0.4911 0.2508; 0.7343 0.2563 0.0016; 0.7346 0.2617 0.5025; 0.4854 0.9905 0.9979; 0.4853 0.9923 0.5005; 0.5129 0.7566 0.7471; 0.5160 0.7583 0.2506; 0.4835 0.4917 0.0018; 0.4854 0.4912 0.5014; 0.5167 0.2620 0.7504; 0.5157 0.2590 0.2511; 0.2643 0.9910 0.7517; 0.2669 0.9919 0.2516; 0.2323 0.7617 0.0005; 0.2351 0.7593 0.5012; 0.2645 0.4919 0.7504; 0.2649 0.4912 0.2482; 0.2359 0.2562 0.9976; 0.2353 0.2587 0.5001", "O": "0.8629 0.8587 0.8748; 0.8838 0.8579 0.6240; 0.8658 0.8567 0.3721; 0.8919 0.8584 0.1188; 0.9319 0.5905 0.8207; 0.8160 0.5921 0.5774; 0.9320 0.5916 0.3236; 0.8173 0.5917 0.0729; 0.8571 0.3605 0.8687; 0.8857 0.3609 0.6259; 0.8670 0.3560 0.3742; 0.8855 0.3545 0.1211; 0.9334 0.0927 0.8289; 0.8195 0.0945 0.5761; 0.9336 0.0910 0.3210; 0.8172 0.0874 0.0676; 0.6148 0.8863 0.8731; 0.6350 0.8951 0.6245; 0.6164 0.8951 0.3737; 0.6376 0.8915 0.1233; 0.6862 0.6484 0.8141; 0.5641 0.6652 0.5637; 0.6841 0.6594 0.3196; 0.5672 0.6598 0.0675; 0.6163 0.3946 0.8787; 0.6162 0.3942 0.3749; 0.6347 0.3931 0.1261; 0.6808 0.1570 0.8239; 0.5673 0.1606 0.5701; 0.6842 0.1601 0.3197; 0.5668 0.1579 0.0715; 0.3656 0.8540 0.8742; 0.3840 0.8569 0.6252; 0.3669 0.8552 0.3749; 0.3852 0.8564 0.1245; 0.4345 0.5888 0.8188; 0.3173 0.5911 0.5716; 0.4339 0.5890 0.3165; 0.3152 0.5889 0.0679; 0.3652 0.3565 0.8752; 0.3832 0.3550 0.6246; 0.3657 0.3566 0.3745; 0.3845 0.3543 0.1244; 0.4338 0.0894 0.8197; 0.3156 0.0892 0.5665; 0.4339 0.0904 0.3200; 0.3162 0.0888 0.0687; 0.1341 0.8946 0.6246; 0.1168 0.8945 0.3762; 0.1333 0.8944 0.1290; 0.1822 0.6592 0.8208; 0.0670 0.6612 0.5693; 0.1839 0.6596 0.3207; 0.0679 0.6558 0.0749; 0.1124 0.3922 0.8741; 0.1346 0.3951 0.6239; 0.1152 0.3946 0.3737; 0.1346 0.3863 0.1230; 0.1857 0.1644 0.8139; 0.0658 0.1612 0.5691; 0.1830 0.1606 0.3170; 0.0640 0.1468 0.0643", "N": "0.6393 0.4008 0.6306; 0.1093 0.8997 0.8805"}}, "run_times": ["one phase's search with PET-MAD, and its r²SCAN+rVV10 relaxations in our DFT code, 6 runs (96 atoms): 1,074 to 5,554 s each on 8 vCPUs (AMD EPYC 9755).", "r²SCAN+rVV10 relaxations and responses to fields and strains, for 3 phases, in our DFT code (96 atoms): 3,431 s on 16 vCPUs (Intel Xeon).", "the phases relaxed again in r²SCAN, in our DFT code, with steps from PET-MAD (96 atoms): 148 s on 8 vCPUs (AMD EPYC).", "r²SCAN relaxations and responses to fields and strains, for 3 phases, in our DFT code (96 atoms): 1,264 s on 16 vCPUs (AMD EPYC).", "the phases relaxed again in PBEsol, in our DFT code, with steps from PET-MAD (96 atoms): 160 s on 8 vCPUs (AMD EPYC).", "PBEsol relaxations and responses to fields and strains, for 3 phases, in our DFT code (96 atoms): 1,386 s on 16 vCPUs (Intel Xeon).", "the phases relaxed again in LDA, in our DFT code, with steps from PET-MAD (96 atoms): 114 s on 8 vCPUs (AMD EPYC).", "LDA relaxations and responses to fields and strains, for 3 phases, in our DFT code (96 atoms): 743 s on 16 vCPUs (AMD EPYC).", "HSE06 relaxations and responses to fields and strains, for 3 phases, in our DFT code (96 atoms): 22,134 s on 16 vCPUs (Intel Xeon)."]}